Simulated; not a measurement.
{"formula": "RbAgTiBr6", "space_group": "P312", "property": "effective masses", "method": {"name": "r²SCAN+rVV10 without spin–orbit coupling or phonons, as the bare bands' conductivity masses, averaged over each edge's carriers at 300 K", "program": "The DFT code and BoltzTraP2 26.3.1"}, "notes": ["A carrier's mass is the harmonic mean over directions.", "The distance to the next band is the least at one k-point, among the states within 0.1 eV of the edge.", "A density-of-states mass gives the effective density of states at 300 K, and can lie under the conductivity mass where a band isn't parabolic.", "Coordinates of k are in the reciprocal axes of the conventional cell.", "The remaining notes are on the crystal's structure and ground state.", "r²SCAN+rVV10 puts Cu's and Ag's filled d levels too high, so such a compound's gap is typically 1 to 2 eV too narrow, and can close."], "caution": "Some of these results are doubtful; see the notes after them.", "values": {"electron_mass_mₑ": 5.0, "electron_masses_by_direction_mₑ": {"in the ab plane": 4.0, "along c": 9.2}, "electron_density_of_states_mass_mₑ": 3.9, "effective_density_of_conduction_states_at_300_K_per_cm3": 2e+20, "conduction_bottom_at": "Γ", "distance_to_the_next_conduction_band_eV": 0.1, "hole_mass_mₑ": 6.4, "hole_masses_by_direction_mₑ": {"in the ab plane": 5.3, "along c": 12}, "hole_density_of_states_mass_mₑ": 8.2, "effective_density_of_valence_states_at_300_K_per_cm3": 5.9e+20, "valence_top_at": "near k = (0, 0, 0.33)", "distance_to_the_next_valence_band_eV": 0.0}, "structure": {"cell": {"a": 7.093, "c": 6.997}, "sites": [["Rb", "1a", 0, 0, 0], ["Ag", "1d", "1/3", "2/3", 0.5], ["Ti", "1f", "2/3", "1/3", 0.5], ["Br", "6l", 0.3924, 0.0336, 0.7109]], "relaxed_in": "r²SCAN+rVV10", "starting_structure": "a calculated one from the Alexandria database"}, "ground_state": {"method": "r²SCAN+rVV10", "program": "dft", "energy_above_hull_meV_per_atom": 77, "magnetic_order": "none"}, "notes_on_the_results": {"notes": ["The gap of these bands, 1.06 eV, is well under HSE06's with spin–orbit coupling, 2.02, so their edges may be other states than the real ones, or have other shapes.", "The remaining notes are on the crystal's structure and ground state.", "The crystal's relaxation began in space group C2 with 9 atoms in the primitive cell, and ended within 0.03 Å of the higher symmetry of space group P312."], "on_the_method": {"known_error": "We have no test on bands as narrow as its electrons' and holes', whose masses depend strongly on the functional, and whose real carriers often hop as small polarons."}}, "run_times": {"this_property": ["r²SCAN+rVV10 single point with band energies, 4 runs (9 atoms, 32 k-points): from 17 s (bands at 55 k-points) to 35 s (bands at 320 k-points) on 16 vCPUs (Intel Xeon), summing to 1.8 min.", "r²SCAN+rVV10 single point with band energies, 2 runs (9 atoms, 32 k-points): 11 s (bands at 1 k-point) and 24 s (bands at 12 k-points) on 4 vCPUs (Intel Xeon).", "BoltzTraP2, band interpolation and Boltzmann transport (9 atoms, 5 bands, 324 irreducible k-points): 4 s on 4 vCPUs (AMD EPYC).", "Together these used 31 vCPU-minutes."]}}